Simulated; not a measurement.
{"formula": "Na2CdSe2", "space_group": "P3m1", "property": "band gap", "method": {"name": "HSE06, without phonons or spin–orbit coupling, but for the values that name the coupling", "program": "dft", "known_error": "In our tests on 150 semiconductors to which it gave 1 to 4 eV, HSE06 missed the measured gap by 0.3 eV on average, and was up to about 1 eV too narrow in ionic ones."}, "notes": ["In our tests on 16 gaps under 4 eV, HSE06 with the coupling was 0.2 eV narrower than measured on average, and it can be 1 eV narrower in an ionic crystal."], "values": {"band_gap_eV": 1.47, "gap_type": "direct", "valence_top_at": "Γ", "conduction_bottom_at": "Γ", "least_direct_gap_eV": 1.47, "band_gap_with_spin_orbit_eV": 1.39}, "structure": {"cell": {"a": 4.51, "c": 6.975}, "sites": [["Na", "1a", 0, 0, 0], ["Na", "1b", "1/3", "2/3", 0.3183], ["Cd", "1c", "2/3", "1/3", 0.72], ["Se", "1a", 0, 0, 0.5828], ["Se", "1c", "2/3", "1/3", 0.102]], "relaxed_in": "r²SCAN+rVV10", "starting_structure": "a calculated one, made by putting other elements into a structure from the Materials Project or the Crystallography Open Database and relaxing it with the learned potential PET-OMat"}, "ground_state": {"method": "r²SCAN+rVV10", "program": "dft", "energy_above_hull_meV_per_atom": 32, "band_gap_eV": 1.06, "magnetic_order": "none"}, "notes_on_the_results": {"notes": ["The gap with spin–orbit coupling is HSE06's, less the 0.08 eV that the coupling takes from the gap in r²SCAN on this structure."]}, "run_times": {"this_property": ["HSE06 single point (5 atoms, 144 k-points): 11 s on 16 vCPUs (Intel Xeon).", "r²SCAN single point, 2 runs (5 atoms): 7 s (384 k-points) and 8 s (100 k-points) on 4 vCPUs.", "r²SCAN single point with band energies, 2 runs (5 atoms, 100 k-points): 6 s (bands at 3 k-points) and 7 s (bands at 68 k-points) on 4 vCPUs.", "r²SCAN+SOC single point with band energies (5 atoms, 100 k-points, with a search for the band edges over many further k-points): 11 s on 16 vCPUs (Intel Xeon).", "Together these used 7.7 vCPU-minutes.", "Of these, the runs added for a study of the band edges with spin–orbit coupling (methods run: r²SCAN, r²SCAN+SOC) used 4.8 vCPU-minutes.", "A calculation may also rest on runs that weren't added for it."]}}